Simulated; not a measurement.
{"formula": "LiPrW2O8", "space_group": "P-1", "property": "orbital make-up of the electronic states", "method": {"name": "r²SCAN, with Löwdin's projections of the states", "program": "our DFT code", "known_error": "In our tests on 61 crystals, our DFT code and VASP agreed within 0.05 eV on a centre and 1 point on a share nine times in ten, but another choice of orbitals often changes a share by 10 to 60% of itself, and typically moves a centre by 0.1 eV, or by 0.3 for an early metal's d and 0.7 for a metal's p."}, "notes": ["Our DFT code projects the states on free atoms' orbitals, made orthogonal by Löwdin's method, and our own script averages over energy, so counts and shares are approximate.", "A shell's centre is the mean energy of the middle 80% of its filled states, over all its element's atoms, and its marks are the means around their 10% and 90% points. Its count includes its share of the bonds, so a formally empty shell has one too.", "What a shell has below the lowest energy that is counted, as in the 2s bands of N, O and F, is left out, so its count can be short.", "Energies are from the valence-band top, and states are counted down to −12 eV. A shell may have gaps between its marks, so its centre is a mean and needn't be a level. Weight in a distant band can pull a mark far out, and the centre too.", "The shares of the highest filled and the lowest empty state are means over any states that are degenerate with them. Those within 0.3 eV can differ, since a flatter band nearby can outweigh that state.", "The rest of the states lies in shells that aren't named, such as most elements' outer s, or in no orbital, as between the atoms. Most metals' empty p shells aren't projected on, so their neighbours' counts and shares take in part of that weight.", "The d shell of Pr is wide enough to take in part of the neighbours' states, so its weight in the filled states can be too high.", "These states are calculated without spin–orbit coupling, which would split W 5d.", "The remaining notes are on the crystal's structure and ground state.", "Pr is calculated as trivalent, with its 4f electrons held in the core, so their moment and levels are left out. Its PAW file is pslibrary's, regenerated with an added f projector that was set by agreement with VASP.", "Pr's filled 4f level can really lie above the anions' bands, and narrow the gap greatly.", "The gap in r²SCAN is usually too narrow, unless a real 4f level lies inside it.", "The ground state's values with spin–orbit coupling are our DFT code's without it, plus the changes that VASP finds in r²SCAN, since our DFT code can't add it with our PAW files that hold 4f electrons in the core."], "caution": "The crystal's structure or ground state is in some doubt; see the notes after the results.", "values": {"filled_shells": {"Pr 5d": {"electrons_per_atom": 1.1, "centre_eV": -2.78, "lower_mark_eV": -4.7, "upper_mark_eV": -0.8}, "W 5d": {"electrons_per_atom": 3.1, "centre_eV": -3.78, "lower_mark_eV": -5.0, "upper_mark_eV": -2.2}, "O 2p": {"electrons_per_atom": 4.8, "centre_eV": -2.02, "lower_mark_eV": -4.5, "upper_mark_eV": -0.3}}, "shares_within_0.3_eV_of_the_valence_band_top_percent": {"O 2p": 97, "W 5d": 1, "Pr 5d": 1, "the rest": 2}, "shares_within_0.3_eV_of_the_conduction_band_bottom_percent": {"W 5d": 65, "O 2p": 26, "Pr 5d": 5, "the rest": 4}, "shares_of_the_highest_filled_state_percent": {"O 2p": 98, "the rest": 1}, "shares_of_the_lowest_empty_state_percent": {"W 5d": 63, "O 2p": 26, "Pr 5d": 8, "the rest": 3}}, "structure": {"cell": {"a": 7.102, "b": 7.376, "c": 7.535, "alpha": 114.26, "beta": 115.34, "gamma": 91.09}, "sites": [["Li", "2i", 0.2537, 0.1717, 0.0007], ["Pr", "2i", 0.1816, 0.7873, 0.4583], ["W", "2i", 0.2568, 0.7944, 0.0261], ["W", "2i", 0.3565, 0.401, 0.7154], ["O", "2i", 0.0409, 0.8047, 0.0912], ["O", "2i", 0.1397, 0.4935, 0.8057], ["O", "2i", 0.181, 0.1476, 0.5695], ["O", "2i", 0.1805, 0.8658, 0.8098], ["O", "2i", 0.2923, 0.4895, 0.5185], ["O", "2i", 0.3861, 0.6699, 0.2571], ["O", "2i", 0.4448, 0.0324, 0.2471], ["O", "2i", 0.4848, 0.3275, 0.0125]], "relaxed_in": "r²SCAN", "starting_structure": "a measured one from the Crystallography Open Database"}, "ground_state": {"method": "r²SCAN", "program": "our DFT code", "energy_above_hull_meV_per_atom": 0, "magnetic_order_without_4f_moments": "none"}, "notes_on_the_results": {"notes": ["The remaining notes are on the crystal's structure and ground state.", "Learned potentials relaxed some other structures of this formula and put them higher, and DFT didn't calculate them, so one may still be lower."]}, "run_times": {"this_property": ["Our DFT code, r²SCAN single point with density of states (24 atoms, 4×4×4 k-mesh, 9×9×9 k-mesh for the density of states): 89 s on 16 vCPUs (AMD EPYC)."]}}